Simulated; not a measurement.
{"formula": "Ni14GaAs", "space_group": "P4/mmm", "property": "plasma frequency and Fermi velocity", "method": {"name": "r²SCAN", "program": "The DFT code and BoltzTraP2 26.3.1", "known_error": "In our tests on 28 metals, its plasma frequencies missed the measured ones by 13% in the median and were mostly too high, most of all in the magnets Fe and FeSn, at 1.7 and 2.6 times the measured."}, "notes": ["BoltzTraP2 interpolated the bands from 1869 irreducible k-points. The sums over the Fermi surface are at 300 K, without spin–orbit coupling. The plasma frequency is Drude's, unscreened. All electrons are taken to have one mean free path λ, which isn't calculated. Correlations that make electrons heavier are left out.", "These are the figures of the magnetic order that is given, and can change much with that order.", "The remaining notes are on the crystal's structure and ground state.", "r²SCAN can give a metal moments that are too large, or that the real one lacks, and can choose the wrong order."], "caution": "The crystal's structure or ground state is in some doubt; see the notes after the results.", "values": {"plasma_frequency_eV": 3.66, "rms_fermi_velocity_1e5_m_per_s": 2.17, "resistivity_times_mean_free_path_1e-16_ohm_m2": 10.9, "lowest_plasma_frequency_eV": 3.36, "highest_plasma_frequency_eV": 3.8, "resistivity_times_mean_free_path_along_best_axis_1e-16_ohm_m2": 10.5, "resistivity_times_mean_free_path_along_worst_axis_1e-16_ohm_m2": 11.8, "spin_polarisation_of_current_percent": 40}, "structure": {"cell": {"a": 4.978, "c": 7.002}, "sites": [["Ni", "1a", 0, 0, 0], ["Ni", "1c", 0.5, 0.5, 0], ["Ni", "2e", 0, 0.5, 0.5], ["Ni", "2f", 0, 0.5, 0], ["Ni", "8r", 0.2501, 0.2501, 0.2445], ["Ga", "1b", 0, 0, 0.5], ["As", "1d", 0.5, 0.5, 0.5]], "relaxed_in": "r²SCAN", "starting_structure": "a calculated one from the Alexandria database"}, "ground_state": {"method": "r²SCAN", "program": "dft", "energy_above_hull_meV_per_atom": 45, "magnetic_order": "ferromagnetic", "kind_of_order_is_decided_in_this_method": false}, "notes_on_the_results": {"notes": ["The plasma frequency is 3.80 eV in the ab plane and 3.36 along c, with a root mean square of 3.66.", "The resistivity times λ is 10.5 × 10⁻¹⁶ Ω m² in the ab plane and 11.8 along c, with a harmonic mean of 10.9.", "The mean plasma frequency is 3.06 eV for the majority spin and 2.00 eV for the minority spin, which add in squares. In these sums the two spins have 0.15 and 1.03 states per eV and atom, with root-mean-square velocities of 5.13 and 1.27 × 10⁵ m/s. With one relaxation time, the current's spin polarisation is 40%, in favour of the majority spin.", "The remaining notes are on the crystal's structure and ground state.", "The magnetic order is undecided, since the lowest states are too close to rank with confidence."]}, "run_times": {"this_property": ["r²SCAN single point with band energies, 21 runs (16 atoms, 1,200 k-points, spin-polarised): from 33 s (bands at 126 k-points) to 3.8 min (bands at 267 k-points) on 16 vCPUs, summing to 27 min.", "BoltzTraP2, band interpolation and Boltzmann transport, 5 runs (16 atoms, 27 bands): from 7 s (60 irreducible k-points) to 37 s (1,869 irreducible k-points) on 4 vCPUs (AMD EPYC), summing to 77 s.", "Together these used 7.2 vCPU-hours."]}}